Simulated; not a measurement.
{"formula": "Ca5Si4", "space_group": "C2/m", "property": "orbital make-up of the electronic states", "method": {"name": "r²SCAN, with Löwdin's projections of the states", "program": "our DFT code", "known_error": "In our tests on 61 crystals, our DFT code and VASP agreed within 0.05 eV on a centre and 1 point on a share nine times in ten, but another choice of orbitals often changes a share by 10 to 60% of itself, and typically moves a centre by 0.1 eV, or by 0.3 for an early metal's d and 0.7 for a metal's p."}, "notes": ["Our DFT code projects the states on free atoms' orbitals, made orthogonal by Löwdin's method, and our own script averages over energy, so counts and shares are approximate.", "A shell's centre is the mean energy of the middle 80% of its filled states, over all its element's atoms, and its marks are the means around their 10% and 90% points. Its count includes its share of the bonds, so a formally empty shell has one too.", "Energies are from the Fermi level, and states are counted down to −17 eV. A shell may have gaps between its marks, so its centre is a mean and needn't be a level. Weight in a distant band can pull a mark far out, and the centre too.", "Densities of states are of both spins, and are converged to about 5%, except beside narrow peaks and in dips. Those at the Fermi level are averaged over about 0.1 eV, so beside a steep edge they take in its tail.", "The rest of the states lies in shells that aren't named, such as most elements' outer s, or in no orbital, as between the atoms. Most metals' empty p shells aren't projected on, so their neighbours' counts and shares take in part of that weight.", "The empty d shell of Ca is projected on for the shares, and not for the counts.", "The d shell of Ca is wide enough to take in part of the neighbours' states, so its weight at the Fermi level can be too high."], "structure": {"cell": {"a": 10.653, "b": 4.576, "c": 9.902, "beta": 111.62}, "sites": [["Ca", "2a", 0, 0, 0], ["Ca", "4i", 0.1025, 0, 0.3967], ["Ca", "4i", 0.2419, 0, 0.823], ["Si", "4i", 0.3953, 0, 0.3907], ["Si", "4i", 0.4517, 0, 0.1736]], "relaxed_in": "r²SCAN", "starting_structure": "a calculated one from the Alexandria database"}, "values": {"filled_shells": {"Si 3p": {"electrons_per_atom": 3.8, "centre_eV": -2.44, "lower_mark_eV": -5.4, "upper_mark_eV": -1.0}}, "states_at_the_fermi_level_per_eV_per_atom": 0.34, "mean_states_per_eV_per_atom_in_ranges_from_the_fermi_level": {"−1.5 to 0 eV": 0.36, "−0.3 to 0 eV": 0.19, "0 to 0.3 eV": 0.48, "0 to 1.5 eV": 0.61}, "shares_at_the_fermi_level_percent": {"Ca 3d": 58, "Si 3p": 22, "the rest": 20}, "states_at_the_fermi_level_per_eV_per_atom_of_its_element": {"Ca 3d": 0.36, "Si 3p": 0.17}}, "ground_state": {"method": "r²SCAN", "program": "our DFT code", "energy_above_hull_meV_per_atom": 32, "magnetic_order": "none"}, "notes_on_the_results": {"notes": ["Within 1.5 eV of the Fermi level the density of states, per eV and atom and averaged over about 0.1 eV, is highest (0.77) at +1.35 eV. Within 1.5 eV of the Fermi level it is lowest (0.12) at −0.45 eV."]}, "run_times": {"this_property": ["Our DFT code, r²SCAN single point with density of states, 2 runs (9 atoms, 9×9×9 k-mesh, 16×16×16 k-mesh for the density of states): 73 to 74 s each on 16 vCPUs (AMD EPYC).", "Of these, the runs added for the analysis of the shells (methods run: r²SCAN) used 19 vCPU-minutes.", "Of these, the runs added for the analysis of the Fermi level (methods run: r²SCAN) used 20 vCPU-minutes.", "A calculation may also rest on runs that weren't added for it."]}}